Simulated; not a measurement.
{"film": "amorphous In–Ga–Zn oxide (In:Ga:Zn = 2:3:1)", "defect": "one added H", "method": "Plane-wave PAW DFT in VASP 6.6.1, with the potentials In_d, Ga_d_GW, Zn, O and H, at 450 eV, in a periodic amorphous cell of about 72 metal atoms, made self-consistent at the one k-point (¼, ¼, ¼). Each run begins with a rough one in PBEsol, which in a charged cell gives a BRMIX warning, as it starts from neutral atoms. Every run is a single point at a structure that r²SCAN relaxed in our DFT code, in a cell that a learned potential had quenched. A defect's structure is a minimum from a search about one site. It needn't be the lowest there, nor its charge the stable one. The cell has one defect for about 100 O, and a uniform background cancels any charge. Its O are matched to the perfect film's by the least movement, which also names any vacant site, and a distance from the defect is from the nearest of that site and its H. r²SCAN and LAK are meta-GGAs, and HSE06 is a screened hybrid. A quadrupole coupling, as NMR sees it, is C_Q = eQV_zz/h, where V_zz is the largest principal value in size of the electric field gradient at the nucleus, with the atoms at rest and no spin. η is that tensor's asymmetry, from 0 to 1, and near 1 the sign of C_Q means little. Q is 2.85783 for ²H, −25.58 for ¹⁷O, 772 for ¹¹⁵In, 107 for ⁷¹Ga and 122 for ⁶⁷Zn, in mb (Pyykkö, Mol. Phys. 116, 1328, 2018), the last good to 8%. The cores are frozen, so their polarisation is left out. The atoms described are any H, any hydroxyl's O, the nearest metal to any H on metal and, where electrons are trapped, the nearby metal or pair of metals whose spheres gain most s electrons in r²SCAN. Beside an H, those must also match the metals that hold the electrons in our DFT code. If that leaves no O or no metal, the most changed one is added, which is that within 4 Å whose 1s level the defect moves most, up or down. In, Ga and Zn count as bonded to O within 2.65, 2.35 and 2.5 Å, and to H within 2.45, 2.2 and 2.25, and H to O within 1.3.", "film's_making": "The film is modelled by 8 cubic, periodic and stoichiometric cells of 174 atoms, with no surface and no hydrogen of their own. A learned potential cooled each from a melt, at 10 K/ps from 1,900 to 700 K, at no pressure. r²SCAN relaxed the cells to zero pressure, though a cube keeps a shear stress of about 1 GPa, and aged them: it put a vacancy (neutral, and +2) or a proton at each O, or a hydride beside each metal atom, relaxed, undid that and relaxed again, and kept any form that was over 0.04 eV lower with no O–O or metal–metal bond. A wider search can still find lower ones. A sputtered or ALD film isn't made so, and its structure may differ.", "known_errors": "Against PySCF's r²SCAN with all electrons in 11 small molecules, the gradients at In, Ga and Zn were on average 10 to 12% too small with the usual potentials, and 2 to 4% with semicore ones, which free the next s and p shells. With either they were about 4% too small at O, and 3% too large at H. In four cells of amorphous InGaZnO₄, semicore potentials raised In's by 10%, Ga's by 9% and Zn's by 4%. No value here is corrected for that. In five defects' cells with the usual potentials, a cutoff of 600 eV or four k-points moved an element's in r²SCAN by under 1% on average. No larger cell was tried, and no second code has repeated a film.", "lab_check": "Against seven measured couplings of Zn, Ga and O in crystalline oxides and hydroxides, r²SCAN's median miss was 20%, which misses our bar of 15%, LAK's 20% and HSE06's 18%. r²SCAN's were 20 to 26% too small at three Ga, 43% at the one Zn, and up to 17% too large at three O. With semicore potentials, which we tried afterwards, its median miss was 18%. We found none at In or H, or in a film.", "series": "Quadrupole couplings: added H atoms in amorphous In–Ga–Zn oxide (In:Ga:Zn = 2:3:1)", "cell": {"name": "cell 3, site 169", "atoms_with_no_defect": "In24 Ga36 Zn12 O102", "side_Å": 12.95, "film's_density_g/cm³": 5.81}, "charge": "−1", "hydrogen_is": "a hydroxyl", "atoms_within_4_Å_of_the_defect_or_described_below,_by_their_numbers_in_this_cell,_xyz_in_Å": "H 174: 0.00 0.00 0.00; O 152: -0.34 0.43 -0.81; O 89: 0.30 -0.47 1.83; Ga 54: 0.22 2.26 -1.12; In 19: -2.37 -0.36 -1.03; O 96: 0.87 -2.07 -1.45; In 9: 1.92 0.93 1.69; O 111: 2.80 -0.14 0.11; O 169: 1.20 2.54 0.50; O 116: -2.65 0.66 0.91; In 23: 0.42 -0.66 -2.94; In 22: 2.33 -2.20 0.09; In 16: -1.59 -0.12 2.80; O 170: -1.97 -2.53 -0.47; Ga 45: -2.00 2.40 1.30; O 147: -1.24 3.16 -0.15; Ga 49: -0.32 -3.31 -0.82; O 160: -0.90 1.92 2.73; In 3: 2.84 0.53 -1.94; O 139: -1.68 -0.79 -2.98; O 140: 0.77 -3.46 0.71; O 107: 1.85 2.40 -2.18; O 158: -0.64 2.39 -2.84; Ga 30: 0.81 -1.41 3.42", "about_this_form": ["A wider search in r²SCAN has since found a lower form at this site and charge.", "In r²SCAN this form's highest filled level lies over the conduction edge or within 0.3 eV of it, so in a larger cell the band may take its electrons.", "Its H is bonded as at charge +1, and metals nearby trap the two further electrons. Except in Ga-rich films with no In, such forms nearly always lie over their site's form at +1 in HSE06, even with the Fermi level at the conduction edge."], "nuclei": [{"nucleus": "²H of atom 174", "is": "a hydroxyl's H", "neighbours_(and_how_many_O_each_metal_has)": "nearest O at 0.982 and 1.91 Å; its O has Ga at 1.95 Å (5 O), In at 2.18 Å (6 O), In at 2.51 Å (5 O)", "C_Q_MHz": {"r²SCAN": 0.243, "LAK": 0.242, "HSE06": 0.245}, "η": {"r²SCAN": 0.09, "LAK": 0.09, "HSE06": 0.09}}, {"nucleus": "¹⁷O of atom 152", "is": "a hydroxyl's O", "neighbours_(and_how_many_O_each_metal_has)": "Ga at 1.95 Å (5 O), In at 2.18 Å (6 O), In at 2.51 Å (5 O); H at 0.982 Å", "from_the_defect_Å": 0.98, "in_the_perfect_film": "Ga at 1.83 Å (4 O), In at 2.07 Å (6 O), In at 2.21 Å (6 O)", "moved_from_there_Å": 0.26, "in_the_perfect_film_in_r²SCAN": {"C_Q_MHz": -4.04, "η": 0.73}, "C_Q_MHz": {"r²SCAN": 5.84, "LAK": -5.99, "HSE06": 5.96}, "η": {"r²SCAN": 0.96, "LAK": 0.96, "HSE06": 0.92}}, {"nucleus": "¹¹⁵In of atom 3", "is": "a metal with a share of the trapped electrons", "neighbours": "O at 2.09, 2.13, 2.15 and 2.62 Å; nearest metal In at 2.88 Å", "from_the_defect_Å": 3.48, "in_the_perfect_film": "O at 2.08, 2.13, 2.14, 2.22, 2.30 and 2.47 Å; nearest metal Zn at 3.07 Å", "moved_from_there_Å": 0.95, "s_electrons_gained_in_r²SCAN": 0.16, "in_the_perfect_film_in_r²SCAN": {"C_Q_MHz": -86, "η": 0.89}, "C_Q_MHz": {"r²SCAN": 275, "LAK": -288, "HSE06": -299}, "η": {"r²SCAN": 0.99, "LAK": 0.95, "HSE06": 0.95}}, {"nucleus": "¹¹⁵In of atom 23", "is": "a metal with a share of the trapped electrons", "neighbours": "O at 2.10, 2.10, 2.29, 2.42 and 2.51 Å; nearest metal In at 2.88 Å", "from_the_defect_Å": 3.04, "in_the_perfect_film": "O at 2.09, 2.10, 2.21, 2.21, 2.24 and 2.36 Å; nearest metal Ga at 2.90 Å", "moved_from_there_Å": 0.17, "s_electrons_gained_in_r²SCAN": 0.12, "in_the_perfect_film_in_r²SCAN": {"C_Q_MHz": -88, "η": 0.77}, "C_Q_MHz": {"r²SCAN": 252, "LAK": 260, "HSE06": 269}, "η": {"r²SCAN": 0.84, "LAK": 0.91, "HSE06": 0.88}}], "other_atoms_within_4_Å": {"columns": "the atom (and its neighbours), its distance from the defect in Å, C_Q in MHz in the perfect film in r²SCAN, the same here in r²SCAN, LAK and HSE06, and η here in r²SCAN", "rows": ["O 89 (In2Ga) 1.91 3.58 3.56 3.34 3.70 0.57", "Ga 54 (5 O, was 4 O) 2.54 -17.4 23.9 24.2 24.5 0.49", "In 19 (6 O) 2.61 -78 -112 -111 -117 0.08", "O 96 (In2Ga) 2.67 5.03 4.68 4.24 4.87 0.02", "In 9 (5 O, was 4 O) 2.72 -264 -233 -230 -245 0.76", "O 111 (In3, was In3Ga) 2.81 -2.29 3.81 3.60 3.98 0.52", "O 169 (InGa2) 2.86 4.05 5.32 5.00 5.53 0.63", "O 116 (In3Ga) 2.88 -2.54 -2.74 -2.60 -2.85 0.40", "In 22 (5 O) 3.20 -197 -119 -117 -128 0.96", "In 16 (7 O, was 6 O) 3.23 155 -201 199 -211 0.99", "O 170 (InGa2) 3.24 4.96 4.93 4.63 5.13 0.48", "Ga 45 (4 O) 3.39 -16.1 -18.4 -18.4 -19.3 0.27", "O 147 (Ga2Zn) 3.40 -4.25 -4.74 -4.61 -4.85 0.70", "Ga 49 (4 O) 3.42 17.4 14.8 14.7 15.2 0.77", "O 160 (InGa2) 3.46 -3.13 4.40 4.15 4.56 0.71", "O 139 (In2Ga) 3.51 4.99 5.36 4.95 5.62 0.31", "O 140 (InGa2) 3.61 6.04 5.71 5.38 5.90 0.19", "O 107 (In3Ga, was In2GaZn) 3.73 2.32 3.07 2.89 3.14 0.76", "O 158 (InGaZn) 3.76 4.69 3.64 3.45 3.79 0.44", "Ga 30 (5 O) 3.78 -5.8 -6.5 -6.5 -6.9 0.92"]}, "run_times": ["r²SCAN ground state, with core levels and field gradients, in VASP, 2 runs (174 to 175 atoms): 784 to 830 s each on 16 vCPUs (AMD EPYC, Intel Xeon).", "LAK ground state, with core levels and field gradients, in VASP (175 atoms): 806 s on 16 vCPUs (AMD EPYC).", "HSE06 ground state, with core levels and field gradients, in VASP (175 atoms): 3,493 s on 16 vCPUs (Intel Xeon)."]}